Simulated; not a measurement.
{"material": "P-6m2 LiPd(0001) on P6₃/mcm Ti₅Si₃(0001)", "family": "joints between two conductors", "design": {"substrate": "Ti5Si3", "film": "LiPd", "fit": 1}, "method": "One abrupt interface between two stoichiometric slabs in vacuum, at 0 K, with the film strained to the substrate. Indices are on the axes of each space group's standard setting. Each crystal was relaxed beforehand in r²SCAN+rVV10 in VASP. The learned potential PET-MAD ranked its faces and endings, and with D3 chose the arrangement, and but for magnetic metals and some other magnets set the film's thinning and inner displacements and each slab's far face, which DFT holds as they are. r²SCAN+rVV10 in our DFT code (PAW, 480 eV, dipole correction) relaxed up to 6 Å on each side of the interface, and the same atoms of each slab alone, for up to three pairs of endings. The values are those of the pair with the highest work of separation less the cost of its two cuts, which is the potential's less what the bare slabs gain in DFT.", "check_against_measurements": {"summary": "The works were compared with published values for 30 pairs. The 6 pairs of solid elements, whose values rest on estimated surface energies, were 0.27 J/m² off (root mean square), but the 24 of a metal on a carbide, nitride or boride, mostly measured as liquid drops and then raised by 28% (the median by which the solid metals' calculated surface energies exceed their liquids' measured surface tensions), were 1.3 J/m² too high on average, and their differences hardly beat predicting none (1.15 against 1.26 J/m²). The work functions of 41 faces, nearly all of elements, were 0.31 eV off, and 0.11 eV too low on average. Works between other compounds, and the distance, are unchecked. About a fifth of the library was added after this comparison: most of its magnets, ordered alloys and semimetals, every crystal of over 24 atoms, and those with Pr, Nd or a noble gas.", "properties": {"work of separation": {"bar": "missed, with an error in a change of 1.18 J/m², against a bar of 0.45 and 1.44 for predicting no change", "least_change_taken_as_resolved": "1.45 J/m²"}, "contact potential": {"bar": "missed, with an error in a change of 0.41 eV, against a bar of 0.30 and 0.82 for predicting no change", "least_change_taken_as_resolved": "0.45 eV"}}}, "warnings": ["Nothing tests how far the two crystals would react in time, or whether this interface could be grown. Other faces, endings or oxygen contents can give very different values."], "caution": "Some of these results are doubtful; see the notes after them.", "substrate": {"formula": "Ti5Si3", "space_group": "P6_3/mcm", "lattice_lengths_A": [7.44, 7.44, 5.104], "face": "(0001)", "cells_in_the_ending": 1, "outer_planes_before_relaxing": "Ti₂, Ti₃Si₃ at 1.3 Å, Ti₂ at 2.6 Å", "on_the_relaxed_bare_face": "each element's outermost atom lies at a depth of 0.0 Å for Ti and 1.1 Å for Si", "bare_work_function_eV": 2.91}, "film": {"formula": "LiPd", "space_group": "P-6m2", "lattice_lengths_A": [2.76, 2.76, 4.127], "face": "(0001)", "cells_in_the_ending": 1, "outer_planes_before_relaxing": "Pd, Li at 2.1 Å", "on_the_relaxed_bare_face": "each element's outermost atom lies at a depth of 0.0 Å for Pd and 2.0 Å for Li", "note": "The lattice lengths are the unstrained crystal's, and the bare levels the strained film's.", "bare_work_function_eV": 5.29}, "fit": "7 cells of LiPd(0001) on 1 of Ti₅Si₃(0001), with [5-4-10] along [11-20], in 47.9 Å² and 82 atoms; the film is strained by +1.9% and +1.9% in the plane and −0.9% along its normal", "values": {"work_of_separation_J_per_m2": 4.06, "shortest_distance_across_A": 2.42, "contact_potential_eV": 2.38}, "standard_errors": {}, "definitions": {"work_of_separation_J_per_m2": "The energy to part the interface into two relaxed slabs, with the film still strained.", "shortest_distance_across_A": "The shortest distance between an atom of the substrate and one of the film.", "contact_potential_eV": "The film's work function less the substrate's, on the bare faces that join."}, "search": ["the learned potential PET-MAD, with D3's dispersion, relaxed 128 placings of 6 pairs of endings, and has a work of separation of 4.58 J/m² for this one", "Ti₅Si₃ ends, before relaxing and in one cell of its face, in Ti₂, Ti₃Si₃ at 1.3 Å, Ti₂ at 2.6 Å", "LiPd ends, before relaxing and in one cell of its face, in Pd, Li at 2.1 Å"], "other_endings": ["in the same DFT with Ti₅Si₃ ending in Ti, Ti₃Si₃ at 1.3 Å, Ti₂ at 2.6 Å (the cut goes through a plane of Ti₂, and leaves it partly filled, with Ti), which ranks 0.24 J/m² behind: contact potential +2.04 eV and work of separation 3.86 J/m², with a bare work function of 3.25 eV for Ti₅Si₃ and Pd–Si nearest across (its joined cell's furthest atom, of Pd, moved 1.21 Å; less sure, for a rearranged joined cell)", "in the same DFT with Ti₅Si₃ ending in Ti₃Si₃, Ti₂ at 1.3 Å, Ti₃Si₃ at 2.6 Å, which ranks 0.47 J/m² behind: contact potential +0.87 eV and work of separation 3.57 J/m², with a bare work function of 4.41 eV for Ti₅Si₃ and Pd–Si nearest across (its joined cell's furthest atom, of Pd, moved 0.70 Å)"], "bonding": "shortest distance across 2.42 Å (Pd–Si, the film's atom first); contacts within 1.17 times their covalent radii and 0.7 Å of both atoms' shortest: Pd–Si 10.4 per nm² at 2.42–2.89 Å, Pd–Ti 45.9 per nm² at 2.44–3.12 Å", "structure": {"cell_A": [[7.44, 0.0, 0.0], [-3.72, 6.443, 0.0], [0.0, 0.0, 35.84]], "symbols": "Ti Ti Ti Si Si Si Ti Ti Ti Ti Ti Si Si Si Ti Ti Ti Ti Ti Si Si Si Ti Ti Ti Ti Ti Si Si Si Ti Ti Ti Ti Ti Si Si Si Ti Ti Li Pd Li Pd Li Pd Li Pd Li Pd Li Pd Li Pd Li Pd Li Pd Li Pd Li Pd Li Pd Li Pd Li Pd Li Pd Li Pd Li Pd Li Pd Li Pd Li Pd Li Pd", "substrate_atoms": 40, "positions_from_the_learned_potential_A": [[-2.81, 4.87, 6.74], [5.63, 0.0, 6.74], [0.91, 1.57, 6.73], [-1.45, 2.51, 6.64], [2.9, 0.0, 6.64], [2.27, 3.94, 6.64], [-0.0, 4.3, 7.7], [3.72, 2.15, 7.7], [6.52, 1.6, 9.16], [-1.87, 6.44, 9.16], [2.8, 4.84, 9.16], [-2.25, 3.9, 9.12], [4.51, 0.0, 9.12], [1.47, 2.54, 9.12], [3.72, 2.15, 10.39], [-0.0, 4.29, 10.39], [4.65, 4.83, 11.67], [1.86, 6.44, 11.67], [0.93, 1.61, 11.67], [-1.46, 2.53, 11.67], [-0.8, 6.44, 11.67], [2.26, 3.92, 11.67], [0.0, 4.3, 12.94], [3.72, 2.15, 12.94], [6.51, 1.6, 14.23], [-1.87, 6.44, 14.22], [2.8, 4.85, 14.21], [-2.26, 3.91, 14.2], [4.51, 0.0, 14.22], [1.46, 2.54, 14.21], [3.73, 2.16, 15.51], [-0.02, 4.29, 15.51], [4.64, 4.82, 16.72], [5.58, 0.0, 16.75], [0.94, 1.62, 16.74], [-1.48, 2.57, 16.76], [-0.73, 6.44, 16.71], [2.22, 3.88, 16.69], [0.03, 4.27, 18.19], [3.68, 2.22, 18.16], [2.13, 0.39, 29.2], [-2.65, 5.61, 27.33], [2.13, 0.4, 25.29], [-2.7, 5.69, 23.32], [2.59, 0.62, 21.15], [-2.11, 6.39, 18.72], [0.0, 2.23, 29.2], [6.38, 1.0, 27.33], [0.01, 2.24, 25.29], [6.37, 1.02, 23.25], [0.02, 2.17, 21.35], [6.61, 1.38, 18.84], [3.19, 5.91, 29.2], [2.13, 4.69, 27.33], [3.2, 5.92, 25.29], [2.14, 4.68, 23.3], [-3.43, 6.16, 20.85], [2.82, 4.96, 18.82], [-2.12, 4.07, 29.2], [4.26, 2.84, 27.33], [-2.12, 4.08, 25.29], [4.25, 2.83, 23.29], [-2.0, 4.3, 21.65], [5.26, 3.75, 19.32], [4.79, 1.31, 29.2], [3.73, 0.08, 27.33], [4.79, 1.32, 25.29], [3.73, 0.04, 23.2], [4.89, 1.89, 21.08], [4.3, 0.1, 19.19], [0.54, 4.99, 29.2], [-0.53, 3.76, 27.33], [0.54, 5.0, 25.29], [-0.49, 3.74, 23.38], [1.8, 6.11, 21.38], [0.26, 4.49, 20.85], [2.66, 3.15, 29.2], [1.6, 1.92, 27.33], [2.67, 3.16, 25.29], [1.65, 1.92, 23.22], [2.78, 3.54, 21.26], [1.54, 2.56, 19.35]], "relaxed_positions_A": [[-2.81, 4.87, 6.74], [5.63, 0.0, 6.74], [0.91, 1.57, 6.73], [-1.45, 2.51, 6.64], [2.9, 0.0, 6.64], [2.27, 3.94, 6.64], [-0.0, 4.3, 7.7], [3.72, 2.15, 7.7], [6.52, 1.6, 9.16], [-1.87, 6.44, 9.16], [2.8, 4.84, 9.16], [-2.25, 3.9, 9.12], [4.51, 0.0, 9.12], [1.47, 2.54, 9.12], [3.72, 2.15, 10.39], [-0.0, 4.29, 10.39], [4.65, 4.83, 11.67], [1.86, 6.44, 11.67], [0.93, 1.61, 11.67], [-1.46, 2.53, 11.67], [-0.8, 6.44, 11.67], [2.26, 3.92, 11.67], [0.0, 4.3, 12.94], [3.72, 2.14, 12.94], [6.51, 1.6, 14.22], [-1.87, 6.44, 14.21], [2.79, 4.84, 14.2], [-2.26, 3.91, 14.19], [4.51, -0.0, 14.22], [1.47, 2.54, 14.22], [3.73, 2.15, 15.51], [-0.02, 4.28, 15.5], [4.64, 4.81, 16.69], [5.57, -0.0, 16.73], [0.94, 1.61, 16.72], [-1.48, 2.56, 16.79], [-0.74, 6.43, 16.72], [2.22, 3.88, 16.69], [0.03, 4.27, 18.22], [3.68, 2.2, 18.19], [2.14, 0.43, 29.33], [-2.64, 5.65, 27.45], [2.15, 0.44, 25.41], [-2.69, 5.73, 23.4], [2.56, 0.61, 21.24], [-2.1, 6.37, 18.72], [0.02, 2.27, 29.33], [6.4, 1.04, 27.45], [0.02, 2.28, 25.41], [6.38, 1.06, 23.37], [0.03, 2.14, 21.41], [6.61, 1.36, 18.84], [3.21, 5.95, 29.33], [2.14, 4.73, 27.45], [3.21, 5.96, 25.41], [2.14, 4.72, 23.41], [-3.47, 6.11, 20.77], [2.81, 4.93, 18.82], [-2.11, 4.11, 29.33], [4.27, 2.88, 27.45], [-2.1, 4.12, 25.41], [4.26, 2.88, 23.41], [-1.98, 4.33, 21.68], [5.27, 3.72, 19.35], [4.8, 1.35, 29.33], [3.74, 0.12, 27.45], [4.8, 1.36, 25.41], [3.75, 0.1, 23.33], [4.88, 1.9, 21.17], [4.29, 0.09, 19.25], [0.55, 5.03, 29.33], [-0.51, 3.81, 27.45], [0.55, 5.04, 25.41], [-0.49, 3.78, 23.46], [1.79, 6.14, 21.47], [0.29, 4.46, 20.9], [2.67, 3.19, 29.33], [1.61, 1.96, 27.45], [2.68, 3.2, 25.41], [1.65, 1.97, 23.35], [2.77, 3.53, 21.34], [1.54, 2.55, 19.37]], "largest_force_eV_per_A": 0.018}, "notes_on_the_results": {"warnings": ["The joined cell has rearranged, moving an atom of Pd in LiPd by 1.9 Å, and another search could end elsewhere.", "In the joined cell, through much of the slab of LiPd, some distances between neighbours have changed by about 0.4 Å beyond any strain, so it may no longer have the structure that is named."]}, "run_times": ["structure search with the learned potential PET-MAD and D3 (82 atoms): 353 s on 16 vCPUs (AMD EPYC).", "r²SCAN+rVV10 relaxation of a slab in our DFT code, 7 runs (40 to 82 atoms): 59 to 335 s each on 16 vCPUs (Intel Xeon).", "r²SCAN+rVV10 single point of a slab in our DFT code, 7 runs (40 to 82 atoms): 40 to 259 s each on 16 vCPUs (AMD EPYC, Intel Xeon)."]}